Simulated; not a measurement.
{"formula": "ScAl7N8", "space_group": "Cm", "property": "a dopant's or impurity's charge states, levels and formation energy", "of": {"defect": "Mg on Al's site", "site": ["Al", "2a", 0.5068, 0, 0.0055]}, "series": ["Guests on Al's site in ScAl7N8 (Cm)", "Mg on Al's site in different crystals"], "results": {"r²SCAN": {"method": {"name": "r²SCAN supercell at one k-point, searched from several starting structures in PBEsol, corrected for its size, and set against HSE06's band edges, with the energies of the states that are stable or nearly so from a larger supercell of 128 atoms", "program": "VASP 6.6.1 for the supercells and the alignment of the band edges, and our DFT code for the host's permittivities, gap in HSE06 and competing phases, with our own scripts for the search, the relaxations and the size correction", "known_error": "As it's run here, 23 levels of single acceptors were 0.20 eV from measured ones on average, or 48% of their mean depth, and mostly too deep. It gave no value for 1 more, which may be the harder ones. The tests of the method as it's run here weren't blind: the calculation, and our rules for which values count, were refined after results on those cases had been seen, though nothing was fitted to them. With earlier builds and no larger supercell, a blind test missed our pass mark on 15 acceptors, whose depths were 0.20 eV from measured ones on average (75% of the mean depth), and mostly too large. Localised holes have come out as much as 0.8 eV too deep, which for Zn in Ga₂O₃ was 108% of the measured depth. Formation energies were checked only for 8 interstitial 3d metals in Si, and were 0.43 eV (16%) from measured ones on average, and mostly too low.", "formation_energies": "They are VASP's, all raised by 0.01 eV, which is our DFT code's difference from it on single points at a charge of −1, each with its own elements. That is because VASP's PAW files here are lighter."}, "values": {"host_band_gap_in_HSE06_eV": 5.35, "stable_charges": [0, -1], "further_charges_may_be_stable": true, "transition_levels": [{"charges": "0/-1", "rests_on": "the carrier's orbital in the distorted cell without it, which avoids self-interaction", "above_valence_band_eV": 1.11, "below_conduction_band_eV": 4.24, "kind": "hole localised at the defect"}], "formation_energy_with_fermi_level_at_valence_band_top_eV": {"0": 1.84, "-1": 2.94}, "formation_energy_with_fermi_level_in_mid_gap_eV": 0.27, "growth_for_these_energies": {"favours_the_defect": "most", "chemical_potentials_from_elements_at_0_K_eV": {"Mg": -0.85, "Al": -2.23}, "in_equilibrium_with": ["the phases into which the crystal would decompose, in its place", "N₂ gas at 1000 K and 1 bar", "solid Mg₃N₂ from the Materials Project", "solid AlN from the Materials Project"]}, "unpaired_electrons": {"0": 1, "-1": 0}, "capture_of_a_carrier": {"charge_before": 0, "captures": "electron", "zero_phonon_line_eV": 4.24, "relaxation_energy_eV": 0.6, "mean_phonon_energy_meV": 71, "huang_rhys_factor": 8.4, "classical_barrier_to_nonradiative_capture_eV": 5.47, "emission_peak_if_radiative_eV": 3.63, "emission_width_at_300_K_eV": 0.52}}, "bader_charges": {"method": "Bader's partition of r²SCAN's density in our DFT code, on VASP's structures and spins, in units of e. They are usually much smaller than formal charges.", "by_the_cell's_charge": {"−1": {"guest": 1.69, "atom_that_it_replaces": 2.5, "nearest_neighbours": [{"element": "N", "count": 4, "mean_charge": -2.38, "in_the_perfect_crystal": -2.42}]}}}, "second_code": {"method": "Our DFT code repeated the stable states in r²SCAN as single points on VASP's structures and spins, with its own PAW files and its own energies of the elements. It then searched each for a lower electronic state, with the spin free and the atoms held. The structures, the band edges, any change in a larger supercell and any hydrogen-like estimate are taken from the first calculation, so those aren't checked. For a localised carrier only the closed shell at its structure was repeated, since its energy is taken from that.", "levels_above_valence_band": {"(0/−1)": {"VASP_eV": 1.11, "dft_eV": 1.09, "difference_as_percent_of_the_gap": -0.4}}, "formation_energy_from_the_elements_in_mid_gap": {"VASP_eV": 1.64, "dft_eV": 1.65, "difference_as_percent": 0.6}, "search_by_charge": {"−1": "It found no state more than 0.05 eV lower."}}}, "HSE06": {"method": {"name": "HSE06 supercell at one k-point, with the atoms relaxed from where r²SCAN left them after a search in PBEsol, and corrected for its size, with r²SCAN's changes of energy in a larger supercell of 128 atoms", "program": "Our DFT code, after the semilocal runs in VASP 6.6.1, with our own scripts for the search, the relaxations and the size correction", "known_error": "As it's run here, 22 levels of single acceptors were 0.12 eV from measured ones on average, or 29% of their mean depth. It gave no value for 2 more, which may be the harder ones. The tests of the method as it's run here weren't blind: the calculation, and our rules for which values count, were refined after results on those cases had been seen, though nothing was fitted to them. It usually binds a localised hole less deeply than the study in r²SCAN does."}, "values": {"host_band_gap_eV": 5.35, "stable_charges": [0, -1], "further_charges_may_be_stable": true, "transition_levels": [{"charges": "0/-1", "above_valence_band_eV": 0.78, "below_conduction_band_eV": 4.56}], "capture_of_a_carrier": {"charge_before": 0, "captures": "electron", "zero_phonon_line_eV": 4.56, "relaxation_energy_eV": 0.72, "mean_phonon_energy_meV": 72, "huang_rhys_factor": 9.9, "classical_barrier_to_nonradiative_capture_eV": 5.14, "emission_peak_if_radiative_eV": 3.85, "emission_width_at_300_K_eV": 0.57}}}, "DD-RSH-CAM": {"method": {"name": "DD-RSH-CAM supercell at one k-point, with the atoms relaxed from where r²SCAN left them after a search in PBEsol, and corrected for its size, with r²SCAN's changes of energy in a larger supercell of 128 atoms", "program": "Our DFT code, after the semilocal runs in VASP 6.6.1, with our own scripts for the search, the relaxations and the size correction", "known_error": "As it's run here, 20 levels of single acceptors were 0.53 eV from measured ones on average, or 122% of their mean depth, and mostly too deep. We count that as a miss. It gave no value for 4 more, which may be the harder ones. The tests of the method as it's run here weren't blind: the calculation, and our rules for which values count, were refined after results on those cases had been seen, though nothing was fitted to them. Localised holes have come out over 1 eV too deep, which for Li in MgO is over 150% of the measured depth."}, "values": {"host_band_gap_eV": 6.0, "stable_charges": [0, -1], "further_charges_may_be_stable": true, "transition_levels": [{"charges": "0/-1", "above_valence_band_eV": 1.35, "below_conduction_band_eV": 4.66}], "capture_of_a_carrier": {"charge_before": 0, "captures": "electron", "zero_phonon_line_eV": 4.66, "relaxation_energy_eV": 0.8, "mean_phonon_energy_meV": 73, "huang_rhys_factor": 11.0, "classical_barrier_to_nonradiative_capture_eV": 4.64, "emission_peak_if_radiative_eV": 3.86, "emission_width_at_300_K_eV": 0.6}}}}, "agreement": "The functionals r²SCAN, HSE06 and DD-RSH-CAM agree that this defect can turn negative (an acceptor level), and that it is stable at a charge of 0 and −1. A level counts here however deep it is, and needn't dope the crystal. Further charges may be stable in each. The one level that can be compared is (0/−1): r²SCAN, HSE06 and DD-RSH-CAM put it 21%, 15% and 22% of the way up their gaps, and differ by 7% of the gap. These results aren't independent: the hybrids start from r²SCAN's structures and spins, or from each other's, and try no other charge, and r²SCAN takes HSE06's band edges.", "formation_energy_from_the_elements_in_mid_gap": {"about": "The guest comes from its element at 0 K, and any atom that it replaces returns to its own, so no compound limits their chemical potentials. The Fermi level is in the middle of HSE06's gap, and each method has its own lowest charge there. The elements have r²SCAN's structures and magnetic orders in each method, but for weak moments and moves worth under 0.05 eV, and any change that r²SCAN found in a larger supercell is added in each. Unless it's noted otherwise, the r²SCAN and rev-vdW-DF2 values are VASP's, shifted by our DFT code's difference from it on single points in r²SCAN. The HSE06 value comes from the same code and supercells as its levels, with no dispersion forces. The rev-vdW-DF2 value comes from single points in VASP on r²SCAN's structures and spins, at each charge within 0.5 eV of the lowest in r²SCAN. HSE06's and rev-vdW-DF2's formation energies haven't been checked against measurements.", "r²SCAN": {"program": "VASP, shifted towards our DFT code", "charge": -1, "energy_eV": 1.65}, "HSE06": {"program": "our DFT code", "charge": -1, "energy_eV": 1.7, "by_charge_with_fermi_level_at_valence_band_top_eV": {"0": 3.59, "−1": 4.37}}, "rev-vdW-DF2": {"program": "VASP, shifted towards our DFT code", "charge": -1, "energy_eV": 1.58}, "agreement": {"on_the_sign": "they agree", "spread_eV": 0.12, "spread_as_percent_of_the_mean_size": 7}}, "explaining_quantities": {"about": "These are for the first supercell, and the charges that came out stable, except those whose energy is only an estimate. Each functional relaxes from the last one's structure, and stops once it's predicted to gain under 8 meV more (16 in r²SCAN, after its first step), so distances may be a few hundredths of an Å off its own minimum, or still the last one's. One k-point can split bonds that should be equal, by as much as 6% for a soft centre in a narrow gap, and so a splitting of that size doesn't show a real distortion. A guest's move off its site may be false too. Orbitals are Kohn–Sham ones at the supercell's one k-point, which misses the band edges, and count from that functional's own valence-band top with no correction for the cell's charge, so they aren't transition levels. The nearest atoms needn't all be bonded.", "host_band_edges_on_r²SCAN's_structure_with_the_mean_potentials_aligned": {"r²SCAN": {"valence_band_top_eV": 0.0, "conduction_band_bottom_eV": 4.67}, "HSE06": {"valence_band_top_eV": -0.62, "conduction_band_bottom_eV": 4.72}}, "host_static_permittivity_in_r²SCAN_principal_values": [8.4, 8.5, 10.1], "r²SCAN": {"moments_and_shares": "within VASP's atomic spheres", "nearest_atoms_of_the_replaced_atom_Å": {"N": [1.87, 1.87, 1.93, 1.95]}, "by_charge": {"0": {"nearest_atoms_Å": {"N": [2.01, 2.04, 2.06, 2.1]}, "guest_off_its_site_Å": 0.12, "largest_move_of_a_host_atom_Å": 0.22, "percent_of_the_trapped_carrier_on_the_guest": 1}, "-1": {"no_atom_moved_in_this_functional": true, "nearest_atoms_Å": {"N": [2.02, 2.02, 2.07, 2.14]}, "guest_off_its_site_Å": 0.01, "largest_move_of_a_host_atom_Å": 0.18, "the_cell's_moment_μB": 0, "highest_filled_orbital": {"eV": 0.17, "percent_on_the_guest": 1}, "lowest_empty_orbital": {"eV": 5.31, "percent_on_the_guest": 0}}}}, "HSE06": {"moments_and_shares": "Hirshfeld's and Voronoi's, in our DFT code", "nearest_atoms_of_the_replaced_atom_Å": {"N": [1.88, 1.88, 1.93, 1.96]}, "by_charge": {"+1": {"is_settled": false, "nearest_atoms_Å": {"N": [2.02, 2.07, 2.07, 2.08]}, "guest_off_its_site_Å": 0.16, "largest_move_of_a_host_atom_Å": 0.22, "the_cell's_moment_μB": 2, "moment_on_the_guest_μB": 0.02, "highest_filled_orbital": {"eV": 0.07, "percent_on_the_guest": 2}, "lowest_empty_orbital": {"eV": 1.29, "percent_on_the_guest": 2}}, "0": {"nearest_atoms_Å": {"N": [2.01, 2.03, 2.08, 2.09]}, "guest_off_its_site_Å": 0.13, "largest_move_of_a_host_atom_Å": 0.21, "the_cell's_moment_μB": 1, "moment_on_the_guest_μB": 0.02, "highest_filled_orbital": {"eV": 0.08, "percent_on_the_guest": 2}, "lowest_empty_orbital": {"eV": 1.28, "percent_on_the_guest": 2}}, "-1": {"no_atom_moved_in_this_functional": true, "nearest_atoms_Å": {"N": [2.02, 2.02, 2.07, 2.14]}, "guest_off_its_site_Å": 0.01, "largest_move_of_a_host_atom_Å": 0.18, "the_cell's_moment_μB": 0, "highest_filled_orbital": {"eV": 0.15, "percent_on_the_guest": 2}, "lowest_empty_orbital": {"eV": 6.17, "percent_on_the_guest": 0}}}}, "DD-RSH-CAM": {"moments_and_shares": "Hirshfeld's and Voronoi's, in our DFT code", "nearest_atoms_of_the_replaced_atom_Å": {"N": [1.87, 1.87, 1.94, 1.96]}, "by_charge": {"+1": {"is_settled": false, "nearest_atoms_Å": {"N": [2.02, 2.08, 2.08, 2.08]}, "guest_off_its_site_Å": 0.16, "largest_move_of_a_host_atom_Å": 0.22, "the_cell's_moment_μB": 2, "moment_on_the_guest_μB": 0.02, "highest_filled_orbital": {"eV": 0.04, "percent_on_the_guest": 2}, "lowest_empty_orbital": {"eV": 2.37, "percent_on_the_guest": 2}}, "0": {"nearest_atoms_Å": {"N": [2.01, 2.04, 2.1, 2.11]}, "guest_off_its_site_Å": 0.14, "largest_move_of_a_host_atom_Å": 0.22, "the_cell's_moment_μB": 1, "moment_on_the_guest_μB": 0.02, "highest_filled_orbital": {"eV": 0.06, "percent_on_the_guest": 2}, "lowest_empty_orbital": {"eV": 2.47, "percent_on_the_guest": 3}}, "-1": {"no_atom_moved_in_this_functional": true, "nearest_atoms_Å": {"N": [2.02, 2.02, 2.07, 2.14]}, "guest_off_its_site_Å": 0.01, "largest_move_of_a_host_atom_Å": 0.18, "the_cell's_moment_μB": 0, "highest_filled_orbital": {"eV": 0.15, "percent_on_the_guest": 2}, "lowest_empty_orbital": {"eV": 7.04, "percent_on_the_guest": 1}}}}}, "structure": {"host": {"relaxed_in": "r²SCAN", "relaxed_by": "our DFT code", "cell": {"a": 10.037, "b": 6.322, "c": 7.426, "beta": 132.42}, "sites": [["Sc", "2a", 0, 0, 0], ["Al", "2a", 0.0914, 0, 0.6677], ["Al", "2a", 0.5068, 0, 0.0055], ["Al", "2a", 0.5827, 0, 0.6645], ["Al", "4b", 0.2545, 0.253, 0.5017], ["Al", "4b", 0.3413, 0.2476, 0.1728], ["N", "2a", 0.2063, 0, 1.0004], ["N", "2a", 0.2828, 0, 0.6684], ["N", "2a", 0.7005, 0, 0.0034], ["N", "2a", 0.7621, 0, 0.6476], ["N", "4b", 0.0329, 0.2643, 0.1804], ["N", "4b", 0.4455, 0.2523, 0.5034]], "starting_structure": "an ordered model of a disordered alloy, made by putting other elements into a structure from the Materials Project or the Crystallography Open Database and relaxing it with the learned potential PET-OMat"}, "defect_in_r²SCAN": {"supercell_vectors_Å": [[-5.012, 6.322, 5.48], [5.012, 6.322, -5.48], [-5.026, 6.322, -5.484]], "the_16_nearest_atoms_from_the_guest_by_charge_Å": {"0": [["N", -0.74, 1.49, 1.12], ["N", -0.67, -0.04, -1.92], ["N", -0.78, -1.51, 1.17], ["N", 2.09, -0.04, 0.06], ["Al", 2.43, -0.04, -1.81], ["N", -3.09, -0.04, 0.05], ["Al", 2.48, 1.56, 1.01], ["Sc", -0.13, 3.1, 0.07], ["Al", -2.55, -0.04, -1.79], ["Sc", -0.15, -3.12, 0.07], ["Al", -0.09, 1.56, -2.71], ["Al", 2.5, -1.63, 1.01], ["Al", -0.08, -1.63, -2.71], ["Al", -2.6, 1.52, 1.01], ["Al", -0.08, 1.53, 2.83], ["Al", -2.68, -1.59, 1.02]], "-1": [["N", -0.66, -1.59, 1.04], ["N", -0.66, 1.59, 1.04], ["N", -0.6, 0.0, -1.98], ["N", 2.14, 0.0, 0.0], ["N", -2.99, 0.0, -0.02], ["Al", -2.47, 0.0, -1.86], ["Al", -2.5, 1.57, 0.94], ["Al", -2.5, -1.57, 0.94], ["Al", 2.49, 0.0, -1.86], ["Al", 2.55, -1.59, 0.93], ["Al", 2.55, 1.59, 0.93], ["Sc", -0.03, 3.15, -0.01], ["Sc", -0.03, -3.15, -0.01], ["Al", 0.0, -1.58, 2.75], ["Al", 0.0, 1.58, 2.75], ["Al", -0.01, 1.59, -2.77]]}}}, "notes": {"on all the methods": ["Charges from +1 to −1 were calculated, in a supercell of 64 atoms whose images lie 9.8 Å apart. There, at one mean-value k-point, away from Γ, VASP relaxed 75 defect structures with PBEsol, and then, with r²SCAN, the best at each charge that the defect held. A relaxation stops, often at its first step in the second functional, once it is predicted to gain under 4 meV more in the first or 8 meV in the second (16 after its first step), and that gain is counted. One that runs out of steps may have up to 50 meV left. The size correction (after Kumagai and Oba) uses a static permittivity of 8.4 to 10.1 by axis. Of the structures in PBEsol, 28 began from random distortions on the reported site, at charges of +1, 0 and −1, and 24 of these came to no usable end. Where PBEsol left other forms near the best there, the lowest few were relaxed in r²SCAN too. Last, two in PBEsol began from the best structure of a nearby charge. That stage found no clearly lower state that is counted. Afterwards the best structure on the reported site was relaxed again in r²SCAN with another net moment: 2 μB at +1. Such starting structures were picked by the spins that a hybrid or a second code had found in a first pass, by close d orbitals, or by the next charge's new spin. That gave a lower state, in the first supercell by 0.23 eV at +1 (from 0 to 2 μB). Each of three sites of Al had its own search through the charges. The numbers here are for the site Al2, on which the defect costs least in r²SCAN, to within 0.05 eV, at a charge of 0. Of the five sites that Al has, only three were calculated.", "The levels on the other sites are only for information, and are from r²SCAN's energies in the first supercell, counted from HSE06's valence-band top. On Al1 it costs 0.04 eV more in mid-gap, and has (0/−1) at 1.12 eV. On Al4 it costs 0.26 eV more in mid-gap, and has (0/−1) at 1.12 eV.", "Only the nearest neighbours are listed, so longer bonds may be left out.", "An element's sites are numbered in the order in which the structure lists them.", "Every value leaves out spin–orbit coupling, which in r²SCAN hardly changes the host's gap.", "The host was relaxed with its symmetry kept. On a coarser k-mesh that both codes took, VASP's gap with the supercell's PAW files differs from our DFT code's in HSE06 by −0.011 eV (−0.2%), and in DD-RSH-CAM by −0.051 eV (−0.8%). The conduction-band bottom is set by our DFT code's gap, so depths below it from VASP's cells would change by as much against VASP's own.", "DD-RSH-CAM's share of exact exchange comes from the electronic permittivity in r²SCAN, and wasn't made self-consistent. Fitted to the screening in the random-phase approximation on r²SCAN's bands, its inverse range is 1.42 Å⁻¹.", "The search can still miss a lower structure. In 91 settled defects of a random sample, twelve further random starting structures at each charge that they held lowered the least energy at some Fermi level by over 0.1 eV in 11, in r²SCAN's first supercell. The median of those falls was 0.4 eV (17% of the gap), and the largest 1.9 eV. Counting unstable charges too, 27 of 424 states fell by over 0.1 eV. This record's values include no such further random structures.", "To scale any error here, 0.1 eV is 1.9% of this crystal's gap in HSE06. The tests and other runs of ours that the methods' notes cite mostly used earlier builds of the programs."], "on r²SCAN": ["Aligned by the mean electrostatic potential, HSE06's valence-band top lies 0.62 eV below r²SCAN's, and its conduction-band bottom 0.05 eV above r²SCAN's, whose gap is 4.67 eV with the supercell's settings. Unless it is said below, a deep level stays put while those edges move, so its depth changes by that edge's shift.", "With r²SCAN, VASP also relaxed the states that are stable or nearly so in a larger supercell, of 128 atoms whose images lie 11.9 Å apart, and corrected them likewise. That changed their energies by +0.08 eV at +1, +0.03 eV at 0, 0.00 eV at 0 with the hole trapped and +0.01 eV at −1. The results include those changes, while the structures and the relaxation that follows a capture are the first cell's. Any other charge takes the change of the nearest one that was repeated without a trapped carrier. Counting from the valence-band top, the first cell alone gave (0/−1) at 1.10 eV.", "At the level (0/−1) the hole is localised on a single N (one with 2 Al, 1 Mg and 1 Sc neighbours). Its energy is taken from the orbital that it empties, in the distorted cell with that orbital filled, since r²SCAN would spread it out, and moves with the valence-band top from r²SCAN to HSE06. It isn't known whether the defect can turn positive, since no starting structure put a second hole into the first one's distortion.", "At a charge of −1, it has 4 N at 2.02 to 2.14 Å, where Al had 4 N at 1.87 to 1.95 Å. At a charge of 0 the defect has the localised hole. 49% of its orbital is on one N, with 17% on one Sc and 12% on another N nearby. The first N's 2 bonds to Al, of 1.84 Å, lengthen by 0.05 Å, its bond to Sc, of 1.98 Å, lengthens by 0.07 Å, and its bond to Mg, of 2.02 Å, lengthens by 0.05 Å.", "These energies put the crystal 84 meV per atom above its competing phases of other formulas, so it is taken as level with them, which narrows the chemical potentials' range or fixes them.", "At a charge of 0 the defect can capture an electron from the conduction-band bottom, which frees 4.24 eV. The atoms then move, by 1.3 amu^½ Å in mass-weighted distance, and give 0.60 eV to phonons, so the emission peaks at 3.63 eV. Of that relaxation, 0.21 eV is the correction for the cell's size, mostly for the ions' polarisation beyond it. The motion and its forces are only those within the cell. By the forces that set off that motion, the phonons' mean energy is 71 meV, and so the Huang–Rhys factor is 8.4. That makes the band 0.49 eV wide at half its height in the cold, and 0.52 eV at 300 K. The two states' parabolas cross 5.5 eV up, which is the classical barrier to capture without light. Any error in HSE06's gap passes into these energies. Stiff modes rule the phonons' mean energy, so the Huang–Rhys factor is a lower bound. In our tests of an earlier version of this method in GaN, emission peaks were 0.15 to 0.9 eV too low, or 4 to 26% of its gap.", "By this method a hole also traps itself in the perfect crystal, by 0.40 eV, so no more than the rest of its depth binds it to the defect.", "These numbers aren't settled, and are only for information. With the Fermi level at the valence-band top, the formation energy came out at 2.00 eV at a charge of +1.", "N₂ is taken as no richer than at 1000 K and 1 bar, and all else is at 0 K. With the Fermi level less than 2.40 eV below the conduction-band bottom its energy is below zero, so it would form until it had pushed the Fermi level back. No growth is in equilibrium with so unstable a crystal. ", "HSE06 often makes so wide a gap too narrow, by a few tenths of an eV or, in the widest, by over 2 eV, so levels may lie further from one edge or both than is given, and one just inside the true gap may be missed. The edges' error also passes into the formation energies of charged states, and of those with a shallow or localised carrier.", "The chemical potentials rest on energies at 0 K in r²SCAN, by our DFT code, of the elements, the host and any competing phases, each relaxed within its symmetry and searched for lower magnetic states in small cells. Those phases were picked from lists of known and predicted crystals by earlier calculations and learned potentials' estimates, so one may have been missed. Unmeasured cells that seem to be only the host with a little of the guest weren't counted."], "on HSE06": ["Our DFT code then relaxed the perfect cell and five of the defect's structures in HSE06, on the same lattice. The perfect cell's atoms moved by up to 0.01 Å, which gained 0.01 eV, and the defect's structures were given the same moves beforehand. The valence-band top and the gap of 5.35 eV are HSE06's by our DFT code for the crystal's own cell, whose atoms were relaxed likewise, but on a k-mesh and with its symmetry kept. That hardly changed the gap.", "A charge of +1 isn't counted, since its last carriers may belong to the host, and stay near the defect only in so small a cell. But it may be a real state of the defect.", "At each structure's end our DFT code searched for a lower electronic state, with the net spin free. The atoms were held in that search, so it can miss a state that is lower only once they have moved. For the states that count it found none more than 0.03 eV lower.", "With r²SCAN, VASP also relaxed the states that are stable or nearly so in a larger supercell, of 128 atoms whose images lie 11.9 Å apart, and corrected them likewise. That changed their energies by +0.08 eV at +1, 0.00 eV at 0 and +0.01 eV at −1. HSE06 wasn't run in that cell, and its energies at those charges are given the same changes. Any other charge takes the change of the nearest one that was repeated without a trapped carrier. Where its own hole is spread and not trapped, that state takes the change of the one without it.", "As the Fermi level rises through the gap, the defect's charge seems to go from +1 to 0, then −1. (+1/0) isn't settled, and came out 0.33 eV above the valence-band top and 5.01 eV below the conduction-band bottom. (0/−1) lies 0.78 eV above the valence-band top and 4.56 eV below the conduction-band bottom.", "Counting from the valence-band top, the study from r²SCAN's energies, in the same gap, has (0/−1) at 1.11 eV. That study's energy at a charge of 0 isn't plain r²SCAN's, whose self-interaction tends to spread a carrier. The trapped hole's energy is taken from its orbital, as calculated in the same structure without that carrier.", "At a charge of −1, it has 4 N at 2.02 to 2.14 Å, where Al had 4 N at 1.88 to 1.95 Å. At a charge of 0, with one unpaired electron and 57% of the atoms' spin on one N, it has 4 N at 2.01 to 2.09 Å, where Al had 4 N at 1.88 to 1.95 Å. At a charge of +1, with two unpaired electrons and 75% of the atoms' spin on three N, it has 4 N at 2.02 to 2.08 Å, where Al had 4 N at 1.88 to 1.95 Å.", "The defect's own relaxation in HSE06 gained 0.08 eV at +1, 0.01 eV at 0 and 0.00 eV at −1. With self-interaction taken out, the study in r²SCAN traps a hole 1.11 eV from the valence-band top, at a charge of 0. Methods can differ by half an eV or more on such a carrier, even on one structure.", "At a charge of 0 the defect can capture an electron from the conduction-band bottom, which frees 4.56 eV. The atoms then move, by 1.4 amu^½ Å in mass-weighted distance, and give 0.72 eV to phonons, so the emission peaks at 3.85 eV. Of that relaxation, 0.21 eV is the correction for the cell's size, mostly for the ions' polarisation beyond it. The motion and its forces are only those within the cell. By the forces that set off that motion, the phonons' mean energy is 72 meV, and so the Huang–Rhys factor is 9.9. That makes the band 0.54 eV wide at half its height in the cold, and 0.57 eV at 300 K. The two states' parabolas cross 5.1 eV up, which is the classical barrier to capture without light. Any error in HSE06's gap passes into these energies. Stiff modes rule the phonons' mean energy, so the Huang–Rhys factor is a lower bound. This hybrid's light, as it's calculated here, wasn't checked against measurement.", "No starting structure put a second hole into the first one's distortion, so a state with two may lie lower than any here, which would deepen its level or add one.", "HSE06 often makes so wide a gap too narrow, by a few tenths of an eV or, in the widest, by over 2 eV, so levels may lie further from one edge or both than is given, and one just inside the true gap may be missed.", "The search can miss holes that are trapped on separate anions, and the hybrid was given a further start for them only where its notes say so, on one choice of atoms. So a state with several holes may lie lower than any here, by some tenths of an eV or more, which would move or add levels on the valence band's side."], "on DD-RSH-CAM": ["Our DFT code then relaxed the perfect cell and five of the defect's structures in DD-RSH-CAM, on the same lattice. The perfect cell's atoms moved by up to 0.01 Å, which gained 0.01 eV, and the defect's structures were given the same moves beforehand. The valence-band top and the gap of 6.00 eV are DD-RSH-CAM's by our DFT code for the crystal's own cell, whose atoms were relaxed likewise, but on a k-mesh and with its symmetry kept. That hardly changed the gap. DD-RSH-CAM's share of exact exchange falls from 100% at short range to 22% at long range, which is the inverse of the crystal's electronic permittivity, and is half way between at 0.3 Å.", "A charge of +1 isn't counted, since its last carriers may belong to the host, and stay near the defect only in so small a cell. But it may be a real state of the defect.", "At each structure's end our DFT code searched for a lower electronic state, with the net spin free. The atoms were held in that search, so it can miss a state that is lower only once they have moved. For the states that count it found none more than 0.03 eV lower.", "With r²SCAN, VASP also relaxed the states that are stable or nearly so in a larger supercell, of 128 atoms whose images lie 11.9 Å apart, and corrected them likewise. That changed their energies by +0.08 eV at +1, 0.00 eV at 0 and +0.01 eV at −1. DD-RSH-CAM wasn't run in that cell, and its energies at those charges are given the same changes. Any other charge takes the change of the nearest one that was repeated without a trapped carrier. Where its own hole is spread and not trapped, that state takes the change of the one without it.", "As the Fermi level rises through the gap, the defect's charge seems to go from +1 to 0, then −1. (+1/0) isn't settled, and came out 0.88 eV above the valence-band top and 5.12 eV below the conduction-band bottom. (0/−1) lies 1.35 eV above the valence-band top and 4.66 eV below the conduction-band bottom.", "Counting from the valence-band top, the study from r²SCAN's energies, in HSE06's gap of 5.3 eV, has (0/−1) at 1.11 eV. That puts (0/−1) 4.24 eV below HSE06's conduction-band bottom. That study's energy at a charge of 0 isn't plain r²SCAN's, whose self-interaction tends to spread a carrier. The trapped hole's energy is taken from its orbital, as calculated in the same structure without that carrier.", "At a charge of −1, it has 4 N at 2.02 to 2.14 Å, where Al had 4 N at 1.87 to 1.96 Å. At a charge of 0, with one unpaired electron and 66% of the atoms' spin on one N, it has 4 N at 2.01 to 2.11 Å, where Al had 4 N at 1.87 to 1.96 Å. At a charge of +1, with two unpaired electrons and 78% of the atoms' spin on three N, it has 4 N at 2.02 to 2.08 Å, where Al had 4 N at 1.87 to 1.96 Å.", "The defect's own relaxation in DD-RSH-CAM gained 0.11 eV at +1, 0.03 eV at 0 and 0.00 eV at −1. With self-interaction taken out, the study in r²SCAN traps a hole 1.11 eV from the valence-band top, at a charge of 0. Methods can differ by half an eV or more on such a carrier, even on one structure.", "At a charge of 0 the defect can capture an electron from the conduction-band bottom, which frees 4.66 eV. The atoms then move, by 1.4 amu^½ Å in mass-weighted distance, and give 0.80 eV to phonons, so the emission peaks at 3.86 eV. Of that relaxation, 0.21 eV is the correction for the cell's size, mostly for the ions' polarisation beyond it. The motion and its forces are only those within the cell. By the forces that set off that motion, the phonons' mean energy is 73 meV, and so the Huang–Rhys factor is 11. That makes the band 0.57 eV wide at half its height in the cold, and 0.60 eV at 300 K. The two states' parabolas cross 4.6 eV up, which is the classical barrier to capture without light. Any error in DD-RSH-CAM's gap passes into these energies. Stiff modes rule the phonons' mean energy, so the Huang–Rhys factor is a lower bound. This hybrid's light, as it's calculated here, wasn't checked against measurement.", "No starting structure put a second hole into the first one's distortion, so a state with two may lie lower than any here, which would deepen its level or add one.", "The search can miss holes that are trapped on separate anions, and the hybrid was given a further start for them only where its notes say so, on one choice of atoms. So a state with several holes may lie lower than any here, by some tenths of an eV or more, which would move or add levels on the valence band's side."]}, "run_times": ["HSE06 single point, with a search for lower states, in our DFT code, 2 runs (64 atoms): 113 to 179 s each on 8 vCPUs (AMD EPYC, Intel Xeon).", "HSE06 relaxation, with a search for lower states, in our DFT code, 6 runs (64 atoms): 65 to 815 s each on 8 vCPUs (AMD EPYC, Intel Xeon).", "HSE06 band edges of the host in our DFT code (16 atoms): 15 s on 16 vCPUs (AMD EPYC).", "HSE06 relaxation of the host's own cell in our DFT code (16 atoms): 73 s on 8 vCPUs (Intel Xeon).", "HSE06 band edges of the host in our DFT code (16 atoms): 43 s on 8 vCPUs (AMD EPYC).", "DD-RSH-CAM single point, with a search for lower states, in our DFT code, 2 runs (64 atoms): 135 to 198 s each on 8 vCPUs (AMD EPYC, Intel Xeon).", "DD-RSH-CAM relaxation, with a search for lower states, in our DFT code, 6 runs (64 atoms): 95 to 1,329 s each on 8 vCPUs (AMD EPYC, Intel Xeon).", "DD-RSH-CAM band edges of the host in our DFT code (16 atoms): 23 s on 16 vCPUs (AMD EPYC).", "DD-RSH-CAM relaxation of the host's own cell in our DFT code (16 atoms): 127 s on 8 vCPUs (Intel Xeon).", "DD-RSH-CAM band edges of the host in our DFT code (16 atoms): 192 s on 8 vCPUs (Intel Xeon).", "HSE06 single point of a reference in our DFT code, 2 runs (1 to 2 atoms): 12 to 24 s each on 8 vCPUs (AMD EPYC).", "r²SCAN single point, with a search for lower states, in our DFT code, 3 runs (64 atoms): 20 to 90 s each on 8 vCPUs (AMD EPYC, Intel Xeon).", "r²SCAN single point of a reference in our DFT code, 2 runs (1 to 2 atoms): 3 s each on 8 vCPUs (AMD EPYC)."]}